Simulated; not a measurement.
{"formula": "AgNi2AuO4", "space_group": "P-6m2", "property": "optical response and colour of a metal", "method": {"name": "r²SCAN+U (U = 2.4 eV on Ni)", "program": "dft", "known_error": "In our tests on 21 metals, its reflectance near 633 nm missed the measured one by 4 percentage points in the median, but by 19 to 28 in copper, TiN and AuAl₂, and in an earlier test by 38 in VN."}, "notes": ["The spectrum is that of independent particles, without local fields or spin–orbit coupling. The free electrons' damping isn't calculated, but taken as 0.1 eV. The transitions between bands are smeared by 0.1 eV, and their lifetimes, which would smooth peaks and dips, are left out.", "A reflectance is a flat surface's at normal incidence, and the colour is that of its mirror reflection in daylight. They and ε are means over polarisations. The film is free-standing and has that mean ε, and the sunlight is AM1.5G. The sphere is far smaller than the wavelength, and a value for a range is a mean over photon energy. The dip is the lowest clear local minimum from 390 to 750 nm, and its place is only rough.", "These are the figures of the magnetic order that is given, and can change much with that order. The plasma energy and colour can be far off if the moments are false.", "The lowest plasmon is taken as the first energy at which ε₁ rises through zero with an ε₂ under 2, or under 5 if that zero is sharp. The strongest peak of energy loss can lie far higher.", "The remaining notes are on the crystal's structure and ground state.", "r²SCAN+U can choose the wrong magnetic order, or give one to a crystal that really has none."], "caution": "The crystal's structure or ground state is in some doubt; see the notes after the results.", "values": {"unscreened_plasma_energy_of_free_electrons_eV": 3.39, "least_unscreened_plasma_energy_over_polarisations_eV": 2.36, "polarisation_of_plasmon_and_onset": "across c", "lowest_plasmon_eV": 1.51, "interband_onset_eV": null, "width_of_clear_window_above_plasmon_eV": 0.0, "reflectance_percent": {"450 nm": 21, "550 nm": 16, "633 nm": 24, "650 nm": 22}, "permittivity_at_633_nm": {"ε1": 2.2, "ε2": 4.8}, "dip_in_reflectance": {"wavelength_nm": 520, "reflectance_percent": 15}, "interband_ε2": {"0.5 eV": 34, "0.75 eV": 7.4, "1 eV": 3.2, "1.25 eV": 5.3, "1.5 eV": 3.5, "2 eV": 4.6, "3 eV": 4.1, "5 eV": 7.0}, "colour_CIELAB": {"L*": 50, "a*": 14, "b*": -4, "C*": 15}, "sunlight_absorbed_by_an_opaque_piece_percent": 61, "daylight_through_a_10_nm_film_percent": 70, "width_of_hyperbolic_range_eV": 0.0, "absorption_of_a_small_sphere_in_water_um2_per_um3": {"400 to 700 nm": 14, "700 to 1350 nm": 20}, "mean_interband_ε2_from_800_to_2500_nm": 7.6}, "structure": {"cell": {"a": 2.965, "c": 12.115}, "sites": [["Ag", "1a", 0, 0, 0], ["Ni", "2h", "1/3", "2/3", 0.2509], ["Au", "1f", "2/3", "1/3", 0.5], ["O", "2g", 0, 0, 0.1694], ["O", "2i", "2/3", "1/3", 0.3343]], "relaxed_in": "r²SCAN+U (U = 2.4 eV on Ni)", "starting_structure": "a calculated one from the Open Quantum Materials Database"}, "ground_state": {"method": "r²SCAN+U", "program": "dft", "energy_above_hull_meV_per_atom": 6, "magnetic_order": "ferromagnetic"}, "notes_on_the_results": {"notes": ["The free electrons' plasma energy is 3.39 eV (3.8 across c and 2.4 along c). The plasmon is given for light polarised across c, where the crystal conducts best. With the transitions between bands, the lowest plasmon lies at 1.51 eV, where that polarisation's ε₁ rises through zero and ε₂, with the free electrons' part, is 2.7. With such a loss a zero counts only if its width is under a fifth of its energy, and this one's width is 0.28 eV, which depends on the assumed damping. By axis, the lowest plasmons are: 1.51 eV across c and 1.01 eV along c.", "Up to 8 eV, the mean ε₂ of the transitions between bands has local peaks of 5.4 at 1.2 eV and 8.3 at 4.6 eV. For light polarised across c, the ε₂ of the transitions between bands is already over 1 at 0.3 eV, the lowest energy that is looked at, so no onset is given. It is over 1 at the plasmon, so no clear window, in which it would stay under 1, opens there.", "At 633 nm, depending on the polarisation, it reflects 24% across c and 22% along c, a contrast of 2 points.", "Between 0.5 and 5 eV, a small sphere of it in water absorbs with its most prominent peak at 1.37 eV, where its cross-section for each volume is 44 μm² per μm³ and ε is −3.3 + 2.5i for the polarisation that absorbs most. The sphere's plasmon needs ε₁ near −3.5 and a small ε₂.", "From 4.94 eV to 5.86 eV, ε₁ is negative for one polarisation and positive for another, and that is the widest of several such stretches. But to count as hyperbolic it has to be larger in size than ε₂ in both, and no such range is 0.05 eV wide. Within that stretch it comes nearest at 5.40 eV, where ε is −1.3 + 6.5i across c and 2.2 + 11i along c.", "The remaining notes are on the crystal's structure and ground state.", "The crystal comes out as a metal with its U, which suits insulators: a U favours moments, and an order of charges or orbitals that would open a gap can be missed."]}, "run_times": {"this_property": ["r²SCAN+U single point with independent-particle optics (8 atoms, 1,156 k-points, 93 bands, k·p interpolation between the k-points, spin-polarised): 3.8 min on 4 vCPUs (Intel Xeon)."]}}